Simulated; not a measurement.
{"formula": "PbI2", "space_group": "R-3m", "property": "orbital make-up of the electronic states", "method": {"name": "r²SCAN+rVV10, with Löwdin's projections of the states", "program": "our DFT code", "known_error": "In our tests on 61 crystals, our DFT code and VASP agreed within 0.05 eV on a centre and 1 point on a share nine times in ten, but another choice of orbitals often changes a share by 10 to 60% of itself, and typically moves a centre by 0.1 eV, or by 0.3 for an early metal's d and 0.7 for a metal's p."}, "notes": ["Our DFT code projects the states on free atoms' orbitals, made orthogonal by Löwdin's method, and our own script averages over energy, so counts and shares are approximate.", "A shell's centre is the mean energy of the middle 80% of its filled states, over all its element's atoms, and its marks are the means around their 10% and 90% points. Its count includes its share of the bonds, so a formally empty shell has one too.", "Energies are from the valence-band top, and states are counted down to −17 eV. A shell may have gaps between its marks, so its centre is a mean and needn't be a level. Weight in a distant band can pull a mark far out, and the centre too.", "The shares of the highest filled and the lowest empty state are means over any states that are degenerate with them. Those within 0.3 eV can differ, since a flatter band nearby can outweigh that state.", "The rest of the states lies in shells that aren't named, such as most elements' outer s, or in no orbital, as between the atoms.", "These states are calculated without spin–orbit coupling, which would split I 5p and Pb 6p.", "The remaining notes are on the crystal's structure and ground state.", "Without spin–orbit coupling, the gap in r²SCAN+rVV10 of a halide of Tl or Pb is typically about 10% too narrow.", "With spin–orbit coupling a gap in r²SCAN+rVV10 is usually too narrow, so it needn't be nearer the real one than the gap without."], "structure": {"cell": {"a": 4.56, "c": 42.418}, "sites": [["Pb", "3a", 0, 0, 0], ["Pb", "3b", 0, 0, 0.5], ["I", "6c", 0, 0, 0.1223], ["I", "6c", 0, 0, 0.289]], "relaxed_in": "r²SCAN+rVV10", "starting_structure": "a measured one from the Crystallography Open Database"}, "values": {"filled_shells": {"Pb 6s": {"electrons_per_atom": 2.0, "centre_eV": -6.92, "lower_mark_eV": -8.5, "upper_mark_eV": -1.4}, "Pb 6p": {"electrons_per_atom": 1.6, "centre_eV": null, "lower_mark_eV": null, "upper_mark_eV": -1.5}, "I 5p": {"electrons_per_atom": 5.3, "centre_eV": -1.56, "lower_mark_eV": -3.1, "upper_mark_eV": -0.5}}, "shares_within_0.3_eV_of_the_valence_band_top_percent": {"I 5p": 84, "Pb 6s": 14, "Pb 6p": 1, "the rest": 1}, "shares_within_0.3_eV_of_the_conduction_band_bottom_percent": {"Pb 6p": 78, "I 5p": 7, "the rest": 14}, "shares_of_the_highest_filled_state_percent": {"I 5p": 83, "Pb 6s": 15, "the rest": 2}, "shares_of_the_lowest_empty_state_percent": {"Pb 6p": 82, "I 5p": 2, "the rest": 17}}, "ground_state": {"method": "r²SCAN+rVV10", "program": "our DFT code", "energy_above_hull_meV_per_atom": 0, "magnetic_order": "none"}, "notes_on_the_results": {"notes": ["Part of Pb 6p lies far down, among the s bands, which pull its lower mark down to −11.2 eV, and can pull its centre too, which comes out at −3.21 eV, so neither is given as a value."]}, "run_times": {"this_property": ["Our DFT code, r²SCAN+rVV10 single point with density of states (6 atoms, 7×7×7 k-mesh, 14×14×14 k-mesh for the density of states): 31 s on 16 vCPUs (Intel Xeon)."]}}